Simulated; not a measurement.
{"formula": "RbSn2Br5", "space_group": "I4/mcm", "property": "relaxed structure and ground state", "method": {"name": "optB86b-vdW", "program": "VASP 6.6.1", "in_general": "The crystal is relaxed with density functional theory in VASP, a plane-wave PAW code, using optB86b-vdW, a nonlocal van der Waals functional, with spin. DFT starts from a learned potential's guess (PET-MAD or PET-OMat) where that lies near the starting structure, and from the starting structure too where the guess goes far. A few collinear magnetic orders are tried wherever a moment survives, and the relaxation keeps the starting symmetry unless such an order lowers it. All this is at 0 K, for perfectly ordered crystals, without zero-point energy, spin–orbit coupling or a Hubbard U. VASP gives the energies, forces and stresses, and our own optimiser moves the atoms and the cell, with the stress corrected for the finite cutoff."}, "values": {"volume_Å3_per_atom": 31.54, "density_g_per_cm3": 4.75, "formation_energy_eV_per_atom": -1.093, "band_gap_eV": 2.29, "least_direct_gap_eV": 2.46, "magnetic_order": "none"}, "structure": {"cell": {"a": 8.337, "c": 14.52}, "sites": [["Rb", "4a", 0, 0, 0.25], ["Sn", "8h", 0.1718, 0.6718, 0], ["Br", "4c", 0, 0, 0], ["Br", "16l", 0.1577, 0.6577, 0.3639]], "relaxed_in": "optB86b-vdW", "starting_structure": "a calculated one from the Materials Project", "before_relaxation": {"space_group": "I4/mcm", "cell": {"a": 8.472, "c": 15.096}, "sites": [["Rb", "4a", 0, 0, 0.25], ["Sn", "8h", 0.1815, 0.6815, 0], ["Br", "4c", 0, 0, 0], ["Br", "16l", 0.1631, 0.6631, 0.3672]]}}, "notes_on_the_results": {"notes": ["Relaxed RbSn₂Br₅: space group I4/mcm, 16 atoms in the primitive cell, 31.54 Å³ per atom, 4.75 g/cm³", "Neighbours: Rb has 10 Br (8 at 3.55 and 2 at 3.63 Å). Sn has 8 Br (2 at 2.82, 2 at 3.09 and 4 at 3.39 Å). Br1 has 4 Sn at 3.09 Å and 2 Rb at 3.63 Å. Br2 has 3 Sn (1 at 2.82 and 2 at 3.39 Å) and 2 Rb at 3.55 Å.", "Formation energy: −1.093 eV per atom, from bcc Rb (space group Im-3m), white Sn (space group I4_1/amd; optB86b-vdW puts this form 23 meV per atom lower than grey Sn) and solid Br₂ (space group Cmce).", "Magnetism: no moments survive from a start with parallel spins.", "Band gap (optB86b-vdW): 2.29 eV, indirect, from a point near k = (0.31, 0.24, 1) to the zone-boundary point k = (0, 0, 1). At their nearest, the two edges' k-points lie 0.30 Å⁻¹ apart. The least direct gap is 2.46 eV, at the zone-boundary point k = (0, 0, 1). Here k is in the reciprocal axes of the conventional cell."]}, "run_times": {"this_calculation": ["VASP, optB86b-vdW single point, 2 runs (16 atoms): 59 s (36 k-points) and 83 s (16 k-points, spin-polarised, light settings) on 32 vCPUs (AMD EPYC).", "The learned potential PET-OMat, finite-difference Hessian to precondition DFT's relaxation (16 atoms): 10 s on 4 vCPUs (Intel Xeon).", "VASP, optB86b-vdW relaxation (16 atoms, 16 k-points, 5 steps): 3.8 min on 32 vCPUs (AMD EPYC).", "VASP, optB86b-vdW single point with band energies (16 atoms, 16 k-points, bands at 79 k-points): 4.9 min on 32 vCPUs (AMD EPYC).", "Together these used 5.9 vCPU-hours."]}}